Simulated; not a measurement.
{"series": "cyclo[C(CH2CH3)(O)CCCHCH]*, on the clean faces of conductors", "what_changes": "the face", "about": "These values are gathered from the members' own records, and the series may have further members that aren't given here. A pair of members is compared in the methods that have both. The methods disagree on it if two put it in opposite orders, each by more than any stated margin, and it's otherwise too close to tell if one is within that margin. Signs are counted likewise. A percentage is null where the mean size is within the margin. Agreement between methods doesn't show that they're right.", "quantities": [{"quantity": "the energy of 7 CH4(g) + H2O(g) → cyclo[C(CH2CH3)(O)CCCHCH]* + 11.5 H2(g), in eV", "methods_and_checks": ["Plane-wave PAW DFT. rev-vdW-DF2 made the structures and vibrations, from starts that learned potentials proposed, and r²SCAN+rVV10, optB88-vdW and RPBE are single points on those structures. optB88-vdW is close kin to rev-vdW-DF2, so their agreement shows little, and RPBE has no dispersion, so it binds large fragments too weakly. A star marks what is adsorbed. Each fragment is alone in its cell on a clean face, where a film that grows is crowded and rough. Energies are electronic, with no zero-point energy unless they say so. Against 9 binding energies of H, O and small molecules on Ru, Rh and Ir, derived from measurements, the mean absolute error was 0.33 eV (29% of the mean size) in rev-vdW-DF2, 0.49 (43%) in r²SCAN+rVV10, 0.33 (29%) in optB88-vdW and 0.29 (25%) in RPBE. In rev-vdW-DF2, all of them were too strong. RPBE's error is mostly that of NH₃ and two alkanes, which it binds too weakly or not at all. In rev-vdW-DF2, 7 differences between them of over 0.2 eV (0.61 on average) were 25% off, and 100% had the right sign. So rev-vdW-DF2 missed our pass mark (0.2 eV and 25%, with differences under 50% off and 85% right in sign). Trends between faces are barely tested. No measured case had a halogen, a precursor or a large ligand, or was on Mo or a compound."], "members": [{"member": "Rh(211)", "rev-vdW-DF2": 6.6, "r²SCAN+rVV10": 7.22, "optB88-vdW": 6.66, "RPBE": 9.62}, {"member": "Ru(10-15)", "rev-vdW-DF2": 5.87, "r²SCAN+rVV10": 6.58, "optB88-vdW": 5.97, "RPBE": 8.87}], "agreement": {"margin": 0.05, "all methods but RPBE": {"on_each_member's_sign": {"agree": 2, "disagree": 0}, "on_each_pair's_order": {"agree": 1, "disagree": 0}}, "all methods": {"on_each_member's_sign": {"agree": 2, "disagree": 0}, "on_each_pair's_order": {"agree": 1, "disagree": 0}}, "r²SCAN+rVV10 against rev-vdW-DF2": {"on_each_member's_sign": {"agree": 2, "disagree": 0}, "on_each_pair's_order": {"agree": 1, "disagree": 0}, "mean_difference": 0.665, "mean_absolute_difference_as_percent_of_the_mean_size": 10.7, "mean_absolute_difference_in_changes_between_members_as_percent_of_their_mean_size": 12.3}, "optB88-vdW against rev-vdW-DF2": {"on_each_member's_sign": {"agree": 2, "disagree": 0}, "on_each_pair's_order": {"agree": 1, "disagree": 0}, "mean_difference": 0.08, "mean_absolute_difference_as_percent_of_the_mean_size": 1.3, "mean_absolute_difference_in_changes_between_members_as_percent_of_their_mean_size": 5.5}, "RPBE against rev-vdW-DF2": {"on_each_member's_sign": {"agree": 2, "disagree": 0}, "on_each_pair's_order": {"agree": 1, "disagree": 0}, "mean_difference": 3.01, "mean_absolute_difference_as_percent_of_the_mean_size": 48.3, "mean_absolute_difference_in_changes_between_members_as_percent_of_their_mean_size": 2.7}}}]}